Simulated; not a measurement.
{"property": "binding energies and charge levels of a defect pair", "host": "bixbyite In₂O₃", "formula": "In2O3", "space_group": "Ia-3", "defect": "Hf on a site of In next to Si on a site of In", "symbol": "Hf_In–Si_In", "method": "The defects' values and the gaps are calculated by DFT, and not measured. The main ones are the hybrid HSE06's, with PBE0's and r²SCAN's beside them where those were obtained. The program is the DFT code, a plane-wave PAW code, at 420 eV, with one mean-value k-point in each supercell. In every functional the cell is held at r²SCAN's lattice, and the host's sites and the distances between them are r²SCAN's. At each charge r²SCAN relaxed many starts in the small cell (sites, bonds made or broken, spins and random moves), and the best of those in the main cell. HSE06 then relaxed the best few at the charges that might be stable, with further starts where a carrier might settle on one atom. PBE0, whose gap is wider, relaxed HSE06's lowest states again. Charged cells have Kumagai and Oba's correction (Phys. Rev. B 89, 195205), by our own code, with the static permittivity. Band edges are the perfect crystal's in the same functional, a hybrid's from a coarse mesh plus r²SCAN's change to a fine one, and they aren't shifted to the measured gap. As a check of the size, r²SCAN's lowest structures were relaxed again in the large cell. There is no spin–orbit coupling, dispersion term or vibrational energy. Each run's spin is collinear and fixed. Open shells with no net spin were tried only on dangling bonds in a covalent crystal, or where some moments had turned over by themselves. Holes on separate anions were mostly tried only with parallel spins, so their net spin is undecided.", "known_error": "Against 60 measured levels of pairs, most of them in Si and none a deep one in an oxide, this method's HSE06 missed by 0.09 eV on average and by at most 0.42, so close levels or spins may be in the wrong order, and 14 of the 60 came out metastable or at or beyond a band's edge. Against 18 measured binding energies HSE06 missed by 0.21 eV on average and by at most 0.74, nearly always binding too strongly. Other functionals' values weren't checked against measurements. Levels in wide-gap oxides and nitrides are probably less sure, since they move with the share of exact exchange. The large cell moved about 95% of r²SCAN's levels and bindings by 0.09 eV or less, though it tends to move a layered host's further. Searching 61 defects again, with three times the random moves, found a lower state in HSE06 for 5 of them, by 0.2 to 0.5 eV, and at 7 of 183 stable charges.", "definitions": "The two parts are nearest neighbours of their kinds of site, and an interstitial lies beside its partner or on an atom beside it. A binding energy is the separate parts' energy less the pair's, so it's positive where they attract. At a fixed charge the parts share it in the cheapest way that their counted states allow, which may leave a hole (h⁺) or an electron (e⁻) to the crystal. At a given Fermi level each has its own stable charge, and electrons come and go at that level. A neutral defect is the lowest of its neutral state and its charged ones with their carriers given to the crystal, at the band's edge or self-trapped. Each charge has the lowest sites, shape and spin that were found for it, so a level may join states on unlike sites. Levels are thermodynamic. Stable charges, structures and unlabelled values are HSE06's. A level at or just beyond an edge is of a localised state, and may lie inside the real gap, above all where HSE06's is too narrow. Another functional's values are for the same charges, from its own valence band, and may lie outside its own gap. They're left out where no such state was obtained in it, or its lowest isn't counted. A state isn't counted if a carrier has over 30% of its weight spread on the far half of the atoms, so shallow, hydrogen-like levels are missing, and such a donor or acceptor shows as charged across the gap. Nor is one in which the host breaks down at an extreme charge, by joining its anions with more holes than the parts bring or by further atoms leaving their sites, though most that have a milder charge's shape do count, as do most pairs with v_O at +2. Such states weren't searched in full. A state's energy is its cell's less the perfect cell's, with its electrons exchanged at the valence band's top and no reservoir for its atoms. Its nearest atoms are in Å from its middle. An atom's moment is the spin in its share of the cell, which can be a neighbour's dangling bond's. A small v is a vacancy.", "band_gap_eV": {"HSE06": 2.6, "PBE0": 3.3, "r2SCAN": 1.66}, "binding_energies": {"at_fixed_charge": [{"reaction": "Hf_In(+1) + Si_In(+1) → Hf_In–Si_In(+2)", "binding_eV": {"HSE06": -0.07, "PBE0": -0.06, "r2SCAN": -0.15, "r2SCAN_in_the_large_cell": -0.16}}], "by_fermi_level_in_HSE06": [{"fermi_level": "the host's own trapped hole's", "reaction": "Hf_In(+1) + Si_In(+1) → Hf_In–Si_In(+2)", "binding_eV": {"HSE06": -0.07}}, {"fermi_level": "mid-gap", "reaction": "Hf_In(+1) + Si_In(+1) → Hf_In–Si_In(+2)", "binding_eV": {"HSE06": -0.07}}, {"fermi_level": "the conduction band's bottom", "reaction": "Hf_In(+1) + Si_In(+1) → Hf_In–Si_In(+2)", "binding_eV": {"HSE06": -0.07}}], "between_neutral_defects_in_HSE06": {"binding_eV": {"HSE06": -0.07}, "with_their_carriers_in_the_crystal": ["Hf_In–Si_In(+2)", "Hf_In(+1)", "Si_In(+1)"]}, "further_apart_in_r2SCAN": {"charge": 2, "about": "Some pairings beyond nearest neighbours, on the nearest pair's kinds of site, each relaxed once at its spin, with no search. A negative energy means that it's bound more strongly.", "pairings": [{"sites_apart_Å": 5.08, "energy_above_the_nearest_pair_eV": {"r2SCAN": 0.24}}, {"sites_apart_Å": 5.08, "energy_above_the_nearest_pair_eV": {"r2SCAN": 0.32}}, {"sites_apart_Å": 5.13, "energy_above_the_nearest_pair_eV": {"r2SCAN": 0.23}}, {"sites_apart_Å": 5.13, "energy_above_the_nearest_pair_eV": {"r2SCAN": 0.29}}]}}, "stable_charges_in_HSE06": [2], "charge_transition_levels": [], "parts_alone": {"Hf_In": {"stable_charges_in_HSE06": [1], "charge_transition_levels": []}, "Si_In": {"stable_charges_in_HSE06": [1], "charge_transition_levels": []}}, "states": [{"method": "HSE06", "charge": 2, "stable_for_fermi_levels_eV": [0.0, 2.6], "net_spin_μB": 0, "structure": "One Hf lies on a 6-fold site of In, with 6 O at 2.00 to 2.26 Å. One Si lies on a 6-fold site of In, with 4 O at 1.68 to 1.70 Å. Those two atoms are 3.38 Å apart.", "energy_eV": {"HSE06": -5167.02}, "of_which_Kumagai_Oba_correction_eV": 0.518, "nearest_atoms": ["Hf 1.11 1.27 0.00", "Si -1.11 -1.27 0.00", "O -1.98 -2.20 1.09", "O -0.07 -2.34 -0.80", "O -2.08 -0.15 -0.80", "O -0.18 -0.28 1.02", "O 0.60 0.19 -1.60", "O 2.62 2.22 -0.99", "O 2.55 0.33 1.15", "O 0.35 2.50 1.55", "O -0.13 2.69 -1.11", "O -2.71 -2.65 -1.60"], "next_state_found": {"method": "HSE06", "higher_by_eV": {"HSE06": 0.22}, "net_spin_μB": 0, "structure": "One Hf lies on a 6-fold site of In, with 6 O at 2.05 to 2.16 Å. One Si lies on a 6-fold site of In, with 6 O at 1.85 to 1.91 Å. Those two atoms are 3.79 Å apart."}}], "search": {"charges_tried": [0, 1, 2], "r2SCAN_relaxations_in_the_small_cell": 199, "r2SCAN_relaxations_in_the_main_cell": 8, "HSE06_relaxations": 4}, "host_crystal": {"lattice": "relaxed in r²SCAN", "primitive_cell_Å": ["5.0785 5.0785 5.0785", "5.0785 -5.0785 -5.0785", "-5.0785 5.0785 -5.0785"], "atoms_Å": ["In 0.0000 0.0000 0.0000", "In 0.0000 5.0785 0.0000", "In 0.0000 0.0000 -5.0785", "In 5.0785 0.0000 0.0000", "In -2.1945 5.0785 -2.5393", "In 7.2731 0.0000 -2.5393", "In 2.1945 0.0000 -2.5393", "In 2.8840 5.0785 -2.5393", "In 2.5393 2.8840 0.0000", "In 2.5393 2.1945 -5.0785", "In 7.6178 2.1945 0.0000", "In -2.5393 2.8840 -5.0785", "In 0.0000 2.5393 -7.2731", "In 5.0785 2.5393 2.1945", "In 5.0785 2.5393 -2.8840", "In 0.0000 2.5393 -2.1945", "O 0.9685 1.4232 -3.7361", "O 4.1100 3.6553 -1.3424", "O -0.9685 3.6553 -3.7361", "O 6.0471 1.4232 -1.3424", "O 0.9685 8.7339 -1.3424", "O 4.1100 -3.6553 -3.7361", "O -0.9685 6.5017 -1.3424", "O 6.0471 -1.4232 -3.7361", "O 1.3424 6.0471 -3.6553", "O 3.7361 -0.9685 -1.4232", "O 1.3424 4.1100 -1.4232", "O 3.7361 0.9685 -3.6553", "O 3.7361 6.0471 3.6553", "O 1.3424 -0.9685 -8.7339", "O 3.7361 4.1100 1.4232", "O 1.3424 0.9685 -6.5017", "O 1.4232 6.4210 0.9685", "O 3.6553 -1.3424 -6.0471", "O 3.6553 6.4210 -0.9685", "O 1.4232 -1.3424 -4.1100", "O 3.6553 3.7361 -4.1100", "O 1.4232 1.3424 -0.9685", "O 1.4232 3.7361 -6.0471", "O 3.6553 1.3424 0.9685"], "static_permittivity_in_r2SCAN_xx_yy_zz": [10.5, 10.5, 10.5], "supercells": {"small": {"atoms": 80, "nearest_image_Å": 10.2}, "main": {"atoms": 160, "nearest_image_Å": 14.4, "matrix": [[-1, 1, 0], [-1, -1, -2], [-1, -2, -1]], "k_point": [-0.02, 0.52, -0.25]}, "large": {"atoms": 320, "nearest_image_Å": 17.6}}}, "notes_on_the_results": {"notes_with_values_in_HSE06_unless_they_name_another_method": ["In HSE06 the host traps a hole by itself, 0.11 eV from the band's edge, so a further one that a defect holds no more than 0.05 eV deeper isn't counted."]}, "run_times": ["search of many r²SCAN relaxations, four at a time, in the small cell, 7 runs (80 atoms): 310 to 1,827 s each on 16 vCPUs (AMD EPYC).", "r²SCAN relaxation, in the main cell, 13 runs: 64 to 290 s each on 8 vCPUs (AMD EPYC).", "HSE06 band edges, in the primitive cell (40 atoms): 15 s on 32 vCPUs (AMD EPYC).", "r²SCAN band edges, in the primitive cell, 2 runs (40 atoms): 7 to 12 s each on 32 vCPUs (AMD EPYC).", "HSE06 relaxation, in the main cell, 5 runs: 6 to 8 s each on one H100.", "r²SCAN relaxation, in the large cell: 54 s on 32 vCPUs (AMD EPYC).", "r²SCAN relaxation, in the large cell: 7 s on one H100.", "PBE0 relaxation, in the main cell, 2 runs: 7 s each on one H100.", "PBE0 band edges, in the primitive cell (40 atoms): 12 s on 32 vCPUs (AMD EPYC)."]}